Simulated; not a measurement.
{"material": "amorphous SiO₂/largely crystalline HfO₂ with an oxide layer of 75% Ac and 25% Pm", "family": "dipole layers between amorphous silica and largely crystalline hafnia", "design": {"dopant": "Ac", "codopant": "Pm", "share": 25}, "added_cations_1e14_per_cm2": {"Ac": 5.44, "Pm": 1.81}, "method": "Learned potentials made this structure. NEP89 quenched the two films, and PET-MAD relaxed them, and then, with every mass set to 25 u, melted the middle of the stack at 5000 K, held it at 3200 K for 4.5 ps, cooled it to 1400 K in 9 ps and then to 100 K, and relaxed it. r²SCAN in our DFT code at 500 eV (PAW, Γ point, dipole correction) then relaxed it for up to 12 steps, towards 0.12 eV/Å. Atoms tagged 0 stayed where the potentials put them, and those tagged 2 moved as one body. The undoped stacks' and crystalline oxides' values were calculated beforehand in our DFT code, with the same PAW files. A threshold shift is the vacuum step of a blank, which is the same stack with a layer of HfO₂, less this stack's. The learned potential is poor for open 4f shells, so it melted La in place of Pm, and only the DFT relaxation tells the two apart. There Pm is trivalent, with its 4f electrons held in the core, so their levels are left out of the gap.", "check_against_measurements": "This method missed its check: for six elements, differences between mean shifts were 0.32 V off, where 0.25 was allowed and predicting no change gives 0.44. That supports a large change's direction, and not its size. The other quantities are unchecked. No measured shift was compared for Ac. No measured shift was compared for Pm.", "limits": "There is no silicon channel, gate metal or fixed charge, and the layer was put at the interface by hand. The potentials have no explicit long-range electrostatics. PET-MAD's energies favour large dipoles more than r²SCAN's do, so it probably exaggerates differences between layers. The slab's free faces can set its gap. The melt's height is fixed by an assumed volume for each oxide, which the added thickness mostly repeats.", "note": "This is one small glass. Its step scatters from glass to glass by 0.6 to 1.2 V, depending on the layer, so only the mean of many is a prediction. A state's shares are as our DFT code divides it among the atoms, and another division would give other shares.", "caution": "Some of these results are doubtful; see the notes after them.", "zero_of_the_shifts": "The blank only adds HfO₂ to HfO₂, which should shift nothing, yet its vacuum step lies 0.26 ± 0.05 V from that of the stack with no layer, for an unknown cause. So the zero of these shifts is unsure by about that much, and those from the blank were mostly more negative than the measured ones.", "threshold_shift_of_all_cells_V": {"mean": -0.536, "standard_error": 0.059, "cells": 127, "mean_from_the_stack_with_no_layer": -0.267}, "r2SCAN": {"vacuum_step_hafnia_less_silica_eV": -1.954, "slab_gap_eV": 3.628, "highest_filled_state_shares": {"O": 0.94, "Si": 0.02, "Hf": 0.0, "Ac": 0.03, "Pm": 0.0}, "lowest_empty_state_shares": {"O": 0.4, "Si": 0.0, "Hf": 0.6, "Ac": 0.0, "Pm": 0.0}, "threshold_shift_V": 0.565, "largest_force_left_eV_per_angstrom": 0.291, "dopants": {"Ac": {"effective_coordination_number": 5.5, "oxygen_bond_angstrom": 2.549, "share_of_its_oxygens_on_Si": 0.7, "share_of_its_oxygens_on_Hf": 0.41}, "Pm": {"effective_coordination_number": 5.23, "oxygen_bond_angstrom": 2.373, "share_of_its_oxygens_on_Si": 0.55, "share_of_its_oxygens_on_Hf": 0.55}}, "Si_O_Si_bridges": 38, "oxygens_on_one_Si": 20, "O_O_bonds": 0}, "structure_from_the_learned_potentials": {"cell_angstrom": [10.5, 10.5, 30.0], "elements": "O O O Si O O Si Si O O O O O O Si O O Si Si O O O Si O O Si Si Si Si O O O Si Si O O O O O O O O O Si O Si O O O O O O Si Si Si O Si O Si O Si O O Si O Si Si O O O O O O O Hf O O O Hf O O O Hf O O O O Hf Hf Hf O Hf Hf Hf O Hf Hf O Hf O Hf Hf O O O Hf Hf O O O O O Hf O O O Hf O O O Hf Hf O Hf O Hf Hf O O O O O O O O O Hf O O O O O O O Ac O O Pm O O O Ac Pm O O O Ac O Ac Ac O O Ac O", "tags": "00101011101100111000011000001111010101111000110011001100011111110000110021212221121112122211212111211121221221111212221222212111111222112222121211111111111111111111", "positions_angstrom": [[1.993, 1.491, 8.956], [4.124, 2.274, 7.559], [3.176, 9.516, 10.292], [9.264, 4.665, 6.035], [1.003, 2.875, 19.57], [5.684, 2.677, 5.528], [4.643, 9.56, 9.581], [10.269, 4.681, 15.7], [8.015, 1.067, 10.143], [8.797, 4.752, 7.59], [1.174, 0.197, 11.56], [0.735, 5.648, 9.603], [2.145, 7.383, 8.02], [10.11, 0.345, 8.712], [5.306, 4.067, 10.056], [3.708, 10.262, 15.621], [3.745, 3.583, 9.695], [0.971, 0.713, 7.949], [4.201, 2.12, 5.954], [4.209, 0.537, 5.592], [8.827, 8.846, 6.045], [5.979, 2.775, 10.768], [8.671, 10.322, 9.321], [0.707, 1.694, 6.666], [6.186, 9.282, 6.024], [2.077, 8.446, 6.787], [9.853, 7.606, 6.355], [4.667, 9.713, 6.412], [6.602, 1.263, 10.948], [0.774, 5.646, 14.872], [3.228, 3.321, 13.335], [6.434, 4.516, 8.967], [0.854, 7.152, 8.984], [9.996, 4.983, 10.5], [7.365, 2.613, 7.659], [5.109, 5.469, 10.891], [4.688, 10.034, 8.001], [5.279, 8.048, 9.745], [1.782, 8.37, 12.512], [0.896, 8.289, 10.129], [4.409, 7.491, 12.192], [10.065, 7.369, 7.981], [2.804, 2.816, 5.381], [7.881, 3.848, 8.576], [5.515, 0.164, 10.408], [0.22, 1.603, 15.926], [1.689, 9.894, 7.391], [1.978, 3.761, 7.658], [0.286, 4.239, 11.704], [9.281, 8.126, 12.738], [3.549, 8.567, 6.111], [7.71, 10.076, 8.048], [5.477, 7.114, 11.081], [3.834, 8.646, 15.549], [2.926, 2.761, 8.526], [8.186, 3.61, 5.362], [1.425, 3.113, 6.272], [8.671, 8.985, 10.261], [4.07, 3.652, 14.708], [6.974, 7.402, 11.652], [8.56, 7.751, 11.357], [0.492, 0.65, 14.66], [4.4, 5.277, 14.675], [1.781, 9.256, 11.135], [9.304, 6.249, 5.618], [7.235, 2.443, 6.036], [7.643, 9.903, 6.437], [7.726, 0.898, 5.746], [8.938, 3.858, 9.855], [2.528, 7.781, 15.087], [0.268, 4.088, 5.702], [0.856, 7.983, 5.803], [8.278, 4.877, 24.586], [9.352, 8.402, 20.931], [1.734, 3.125, 24.21], [1.589, 8.315, 20.651], [8.276, 1.378, 24.581], [0.262, 10.126, 22.824], [9.649, 8.375, 23.111], [3.474, 1.416, 20.796], [6.825, 8.405, 17.544], [0.26, 3.127, 22.822], [5.17, 8.345, 18.807], [8.912, 10.205, 18.948], [9.316, 4.843, 20.968], [2.985, 10.132, 22.626], [4.14, 8.385, 20.896], [1.734, 10.126, 24.212], [1.735, 6.624, 24.205], [6.985, 6.625, 24.213], [4.215, 6.543, 19.05], [2.727, 3.294, 20.548], [4.4, 8.377, 23.108], [2.827, 9.998, 20.489], [3.029, 8.378, 24.578], [7.861, 10.138, 20.64], [8.056, 6.664, 20.574], [6.805, 8.339, 20.202], [6.981, 3.125, 24.21], [1.372, 6.676, 18.786], [7.803, 2.99, 20.488], [0.04, 4.844, 19.3], [0.586, 1.376, 24.638], [6.051, 5.207, 17.315], [3.029, 4.875, 24.576], [9.648, 1.376, 23.11], [10.336, 1.374, 18.886], [5.837, 8.379, 24.638], [5.51, 3.124, 22.82], [4.067, 9.99, 18.838], [9.376, 1.401, 20.866], [3.593, 3.659, 18.723], [8.225, 9.767, 16.967], [2.987, 6.627, 22.622], [4.23, 7.92, 16.969], [5.513, 6.627, 22.823], [4.396, 1.375, 23.11], [0.588, 4.878, 24.636], [9.304, 6.593, 19.031], [8.236, 10.126, 22.627], [6.984, 10.126, 24.21], [9.646, 4.876, 23.111], [8.279, 8.376, 24.584], [5.315, 4.703, 19.112], [0.588, 8.373, 24.636], [2.748, 6.667, 20.521], [0.08, 8.339, 19.126], [6.79, 0.725, 16.607], [1.542, 5.026, 20.695], [1.114, 10.363, 19.361], [1.26, 1.564, 17.168], [8.235, 6.626, 22.628], [0.263, 6.625, 22.816], [5.836, 4.876, 24.635], [6.793, 1.25, 20.728], [4.125, 4.83, 20.987], [4.4, 4.875, 23.106], [5.834, 1.375, 24.636], [2.982, 3.121, 22.623], [3.027, 1.377, 24.586], [6.844, 5.034, 20.408], [8.232, 3.129, 22.626], [10.118, 8.758, 17.169], [5.515, 10.127, 22.817], [6.715, 6.752, 15.565], [10.48, 3.077, 15.195], [5.301, 2.653, 15.154], [0.144, 8.711, 14.37], [8.668, 4.97, 15.663], [6.896, 1.054, 12.491], [3.017, 3.491, 15.954], [6.05, 0.129, 14.355], [7.414, 3.044, 16.845], [9.12, 6.31, 10.83], [9.373, 1.247, 16.828], [9.026, 3.171, 18.845], [1.155, 2.234, 12.661], [6.347, 2.977, 18.875], [2.721, 6.173, 12.875], [3.722, 1.55, 17.285], [8.103, 9.09, 15.127], [5.176, 8.372, 14.66], [2.651, 5.806, 16.781], [0.332, 4.672, 17.25]]}, "structure_after_r2SCAN": {"cell_angstrom": [10.5, 10.5, 30.0], "elements": "O O O Si O O Si Si O O O O O O Si O O Si Si O O O Si O O Si Si Si Si O O O Si Si O O O O O O O O O Si O Si O O O O O O Si Si Si O Si O Si O Si O O Si O Si Si O O O O O O O Hf O O O Hf O O O Hf O O O O Hf Hf Hf O Hf Hf Hf O Hf Hf O Hf O Hf Hf O O O Hf Hf O O O O O Hf O O O Hf O O O Hf Hf O Hf O Hf Hf O O O O O O O O O Hf O O O O O O O Ac O O Pm O O O Ac Pm O O O Ac O Ac Ac O O Ac O", "tags": "00101011101100111000011000001111010101111000110011001100011111110000110021212221121112122211212111211121221221111212221222212111111222112222121211111111111111111111", "positions_angstrom": [[1.993, 1.491, 8.956], [4.124, 2.274, 7.559], [3.121, 9.616, 10.28], [9.264, 4.665, 6.035], [-0.235, 2.561, 19.349], [5.684, 2.677, 5.528], [4.579, 9.531, 9.559], [9.108, 4.386, 15.491], [8.01, 1.006, 10.231], [8.797, 4.752, 7.59], [0.894, 0.271, 11.218], [0.692, 5.643, 9.585], [2.145, 7.383, 8.02], [10.11, 0.345, 8.712], [5.322, 3.998, 10.035], [2.564, 9.98, 15.348], [3.767, 3.578, 9.659], [0.971, 0.713, 7.949], [4.201, 2.12, 5.954], [4.209, 0.537, 5.592], [8.827, 8.846, 6.045], [5.985, 2.696, 10.743], [8.671, 10.316, 9.321], [0.707, 1.694, 6.666], [6.186, 9.282, 6.024], [2.077, 8.446, 6.787], [9.853, 7.606, 6.355], [4.667, 9.713, 6.412], [6.567, 1.181, 11.005], [-0.479, 5.538, 14.839], [2.58, 2.957, 12.925], [6.438, 4.488, 8.949], [0.854, 7.152, 8.984], [9.882, 5.034, 10.435], [7.365, 2.613, 7.659], [5.173, 5.384, 10.86], [4.688, 10.034, 8.001], [5.119, 7.981, 9.615], [1.763, 8.715, 12.571], [0.955, 8.16, 10.228], [4.163, 7.356, 11.969], [10.065, 7.369, 7.981], [2.804, 2.816, 5.381], [7.881, 3.848, 8.576], [5.513, 0.049, 10.441], [-0.875, 1.382, 15.628], [1.689, 9.894, 7.391], [1.978, 3.761, 7.658], [0.093, 4.499, 11.77], [9.162, 7.894, 12.585], [3.549, 8.567, 6.111], [7.71, 10.076, 8.048], [5.321, 7.033, 10.949], [2.767, 8.386, 15.306], [2.926, 2.761, 8.526], [8.186, 3.61, 5.362], [1.425, 3.113, 6.272], [8.647, 8.954, 10.198], [3.164, 3.415, 14.356], [6.794, 7.446, 11.516], [8.387, 7.691, 11.214], [-0.492, 0.39, 14.43], [3.436, 5.055, 14.366], [1.694, 9.39, 11.107], [9.304, 6.249, 5.618], [7.235, 2.443, 6.036], [7.643, 9.903, 6.437], [7.726, 0.898, 5.746], [8.953, 3.782, 9.83], [1.474, 7.471, 14.849], [0.268, 4.088, 5.702], [0.856, 7.983, 5.803], [7.029, 4.576, 24.225], [8.174, 8.097, 20.59], [0.485, 2.824, 23.849], [0.422, 8.022, 20.268], [7.026, 1.077, 24.221], [-0.987, 9.825, 22.464], [8.4, 8.074, 22.75], [2.345, 1.124, 20.509], [5.691, 8.148, 17.259], [-0.989, 2.826, 22.462], [4.017, 8.056, 18.487], [7.777, 9.878, 18.557], [8.124, 4.577, 20.637], [1.736, 9.831, 22.266], [2.936, 8.089, 20.57], [0.485, 9.824, 23.851], [0.486, 6.323, 23.845], [5.736, 6.324, 23.853], [3.109, 6.233, 18.756], [1.538, 2.984, 20.178], [3.151, 8.076, 22.747], [1.651, 9.724, 20.114], [1.78, 8.076, 24.217], [6.71, 9.82, 20.25], [6.873, 6.352, 20.203], [5.636, 8.017, 19.901], [5.732, 2.824, 23.85], [0.216, 6.356, 18.451], [6.567, 2.632, 20.097], [-1.123, 4.545, 18.997], [-0.664, 1.075, 24.277], [4.888, 4.853, 16.99], [1.78, 4.574, 24.215], [8.399, 1.074, 22.75], [9.175, 1.09, 18.502], [4.588, 8.078, 24.278], [4.261, 2.823, 22.459], [2.925, 9.718, 18.526], [8.142, 1.067, 20.533], [2.373, 3.382, 18.363], [7.03, 9.506, 16.566], [1.738, 6.326, 22.261], [3.071, 7.632, 16.726], [4.264, 6.326, 22.463], [3.147, 1.074, 22.75], [-0.662, 4.577, 24.275], [8.14, 6.313, 18.676], [6.987, 9.825, 22.266], [5.734, 9.825, 23.849], [8.397, 4.575, 22.75], [7.03, 8.074, 24.223], [4.148, 4.372, 18.748], [-0.662, 8.072, 24.276], [1.575, 6.366, 20.14], [-1.069, 8.053, 18.761], [5.626, 0.4, 16.186], [0.376, 4.727, 20.378], [-0.072, 10.085, 19.049], [0.123, 1.339, 16.91], [6.986, 6.325, 22.267], [-0.986, 6.324, 22.456], [4.587, 4.574, 24.274], [5.58, 0.888, 20.324], [2.94, 4.503, 20.65], [3.15, 4.574, 22.745], [4.585, 1.074, 24.276], [1.732, 2.82, 22.262], [1.778, 1.076, 24.225], [5.675, 4.701, 20.034], [6.983, 2.828, 22.265], [9.094, 8.512, 16.78], [4.266, 9.826, 22.457], [5.621, 6.428, 15.252], [9.434, 2.844, 14.874], [4.412, 2.493, 14.931], [-0.575, 8.541, 14.494], [7.487, 4.524, 15.487], [6.702, 0.935, 12.574], [1.987, 3.177, 15.482], [5.035, -0.202, 13.802], [6.242, 2.722, 16.472], [8.874, 6.297, 10.523], [8.226, 1.009, 16.45], [7.801, 2.835, 18.51], [0.374, 2.128, 12.518], [5.109, 2.606, 18.493], [2.112, 6.33, 12.516], [2.772, 1.284, 16.915], [6.945, 8.751, 14.78], [4.086, 8.09, 14.434], [1.514, 5.446, 16.415], [-0.81, 4.244, 17.028]]}, "notes_on_the_results": {"known_limit": "Where our DFT code holds a lanthanide's 4f shell in the core, it uses pslibrary's PAW files with an added f projector. That projector was set by agreement with VASP, so a repeat in VASP isn't wholly independent. "}, "run_times": ["melt and quench of 2 cells with the learned potential PET-MAD, 64 runs (164 atoms): 2,032 to 6,404 s each on 4 vCPUs (AMD EPYC, Intel Xeon).", "r²SCAN relaxation in our DFT code, 127 runs (164 atoms): 385 to 2,608 s each on 16 vCPUs (AMD EPYC, Intel Xeon).", "HSE06 single point in our DFT code, 4 runs (164 atoms): 927 to 1,540 s each on 16 vCPUs (AMD EPYC)."]}